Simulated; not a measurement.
{"formula": "YMoO4", "space_group": "C2/c", "property": "surface energy and band edges", "of": {"face": "(1 1 0)", "termination": "O, with Mo at 0.20 Å beneath it as cut"}, "method": {"name": "r²SCAN+U (U = 2.7 eV on Mo) on a slab", "program": "dft"}, "notes": ["Those differ slightly, which adds to the error of any difference between the runs, and can by itself fail a check.", "The cut breaks 13.0 Mo–O (1.90 to 2.36 Å) and 6.5 Y–O (2.29 Å) bonds per nm², for the two new faces together.", "In the slab, the orbitals that have a U started from the crystal's own filling. The free atoms were slightly shaken. The outer ions' other fillings weren't searched, and one may lie lower.", "The slab is bare and stoichiometric. A learned potential (PET-OMat) chose its cut and starting positions, from which r²SCAN+U relaxed it.", "The remaining notes are on the crystal's structure and ground state.", "The gap in r²SCAN+U may be too narrow, but a U on Mo or W can also open a gap in a crystal that is really a metal.", "r²SCAN+U can choose the wrong magnetic order, or give one to a crystal that really has none.", "A U can give moments to a compound with one d electron that really has none, as it does the metal SrVO₃, and VO₂, whose ions really pair."], "caution": "Some of these results are doubtful; see the notes after them.", "structure": {"cell": {"a": 6.959, "b": 10.999, "c": 5.061, "beta": 130.99}, "sites": [["Y", "4e", 0, 0.1318, 0.25], ["Mo", "4e", 0, 0.6005, 0.25], ["O", "8f", 0.1473, 0.2936, 0.6431], ["O", "8f", 0.2421, 0.4663, 0.2065]], "relaxed_in": "r²SCAN+U (U = 2.7 eV on Mo)", "starting_structure": "a calculated one from the Alexandria database", "slab": {"atoms": 72, "thickness_A": 14.2, "surface_cell": {"a": 6.51, "b": 9.93, "gamma": 72.7}}}, "values": {"surface_energy_J_per_m2": null, "ionisation_energy_eV": null, "electron_affinity_eV": null}, "ground_state": {"method": "r²SCAN+U", "program": "dft", "energy_above_hull_meV_per_atom": 0, "magnetic_order": "antiferromagnetic"}, "notes_on_the_results": {"notes": ["The slab, or the cell that it's set against, may not have kept the crystal's state of spins and orbitals. So its figures are unreliable, and none is given as a value.", "The remaining notes are on the crystal's structure and ground state.", "A U works against bonds between atoms of Mo or W, and favours moments in their place: in our tests with r²SCAN, it removed the pairs of MoO₂'s measured structure, and took the real La₂Mo₂O₇ from 9 to 67 meV per atom above the hull. Here such atoms have moments and lie near enough to bond, so those moments, the structure and any gap may be false, and the crystal may seem more stable than it is."], "on_the_method": {"known_error": "None applies, since it gives no value."}}, "run_times": {"this_property": ["The learned potential PET-OMat, first guess at the structure, which DFT may not use (24 atoms): 12 s on 4 vCPUs (AMD EPYC).", "The learned potential PET-OMat, screening and relaxations of candidate slabs, 4 runs: from 1.7 min (at most 96 atoms, 1 face) to 8.0 min (at most 96 atoms, 11 faces) on 16 vCPUs (AMD EPYC), summing to 20 min.", "r²SCAN+U relaxation in a fixed cell, 8 runs (spin-polarised): from 23 s (24 atoms, 40 k-points, 6 steps) to 4.5 min (72 atoms, 12 k-points, cell with vacuum, 7 steps) on 16 vCPUs (AMD EPYC), summing to 12 min.", "r²SCAN+U single point, 11 runs (spin-polarised): from 11 s (24 atoms, 48 k-points) to 1.7 min (72 atoms, 18 k-points, cell with vacuum) on 16 vCPUs (AMD EPYC), summing to 6.8 min.", "r²SCAN+U single point with band energies, 3 runs (spin-polarised): from 8 s (24 atoms, 24 k-points, bands at 1 k-point) to 3.0 min (72 atoms, 18 k-points, bands at 22 k-points, cell with vacuum) on 16 vCPUs (AMD EPYC), summing to 6.0 min.", "HSE06 single point with band energies (24 atoms, 24 k-points, bands at 2 k-points, spin-polarised): 53 s on 16 vCPUs (AMD EPYC).", "PBEsol+U single point, 2 runs (24 atoms, 12 k-points, spin-polarised): 8 to 11 s each on 4 vCPUs (AMD EPYC).", "PBEsol+U search for the lowest filling of the orbitals (24 atoms, 12 k-points, spin-polarised, light settings): 50 s on 4 vCPUs (AMD EPYC).", "HSE06 single point with band energies (24 atoms, 24 k-points, bands at 2 k-points, spin-polarised): 3.2 min on 16 vCPUs (AMD EPYC).", "HSE06 single point, 2 runs (48 atoms, spin-polarised, cell with vacuum): 23 min (6 k-points) and 75 min (8 k-points) on 16 vCPUs (AMD EPYC).", "Together these used 39 vCPU-hours.", "These runs were for 3 cuts of its faces together."]}}